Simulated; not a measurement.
{"formula": "Rb3Ce2ThTe6", "space_group": "C2/m", "property": "relaxed structure and formation energy", "method": {"name": "r²SCAN+rVV10", "program": "our DFT code", "known_error": "On compounds with a large volume per atom in our tests, it missed measured formation enthalpies by 0.06 eV per atom and volumes by 1.7% on average. Its competing phases and elements may have used any of our builds. Put on one zero, their energies agreed within 0.13 meV per atom in nine of ten, but about one magnetic run in fifty ended in another state."}, "notes": ["A learned potential took the relaxation's first steps, and DFT finished it. No distortion of lower symmetry was looked for, except any that an order of spins or orbitals brings, so the crystal may be unstable against one.", "The values with spin–orbit coupling rest on a further run, with no atom moved and the spins started along c. All the others leave it out. In our tests on ThN and ThTe, the coupling raised the formation energy by 0.01 eV per atom in our DFT code, but by 0.06 and 0.03 in VASP.", "The hull is built from a list of measured and predicted phases of these elements, in the same method. Most of those were relaxed by a learned potential and then loosely by DFT, which in a few left the potential's cell as it was.", "In our tests the cohesive energies of Th to Cm missed by up to 1 eV per atom.", "The states at the Fermi level are averaged over about 0.1 eV.", "A label such as Rb1 counts that element's sites, in the structure's order.", "The formation energy is relative to bcc Rb, fcc Ce, fcc Th and trigonal Te.", "Our list of phases has no other structure of this formula, so none was compared.", "r²SCAN leaves the 4f electron of trivalent Ce at the Fermi level, which can make an insulator a metal. A partly filled 4f shell has several states in r²SCAN, and a calculation can end in one that is up to 0.1 eV per atom above the lowest.", "Thorium has no stable isotope, so this crystal is radioactive.", "r²SCAN+rVV10 can give a metal moments that are too large, or that the real one lacks, and can choose the wrong order.", "The moment on Ce is the spin alone, without the orbital moment, which opposes the spin and is usually larger."], "caution": "Some of these results are doubtful; see the notes after them.", "values": {"formation_energy_eV_per_atom": -1.569, "energy_above_hull_meV_per_atom": 12, "cohesive_energy_eV_per_atom": 4.28, "band_gap_eV": 0.0, "states_at_fermi_level_per_eV_per_atom": 0.77, "unenhanced_sommerfeld_coefficient_mJ_per_K2_per_mol_of_atoms": 1.81, "density_g_per_cm3": 5.4, "volume_Å3_per_atom": 39.29, "magnetic_order": "antiferromagnetic", "kind_of_order_is_decided_in_this_method": false, "net_moment_μB_per_formula_unit": 0.0, "formation_energy_with_spin_orbit_eV_per_atom": -1.563, "band_gap_with_spin_orbit_eV": 0.0, "states_at_fermi_level_with_spin_orbit_per_eV_per_atom": 0.79, "dimensions_of_bonding": 3, "is_polar": false, "nearest_neighbours_Å": {"Th–Te": 3.16, "Ce–Te": 3.24, "Rb–Te": 3.61}, "neighbours": {"Rb1": "6 Te (4 at 3.61 and 2 at 3.67 Å) [RbTe₆ octahedron, angles 78 to 102°]", "Rb2": "6 Te (2 at 3.61, 2 at 3.62 and 2 at 3.65 Å) [RbTe₆ octahedron, angles 78 to 101°]", "Ce": "6 Te at 3.24 Å [CeTe₆ octahedron, angles 86 to 93°]", "Th": "6 Te (4 at 3.16 and 2 at 3.17 Å) [ThTe₆ octahedron]", "Te1": "1 Th at 3.17 Å, 2 Ce at 3.24 Å and 3 Rb (2 at 3.62 and 1 at 3.67 Å)", "Te2": "1 Th at 3.16 Å, 2 Ce at 3.24 Å and 3 Rb (2 at 3.61 and 1 at 3.65 Å)"}, "lowest_mixture_of_other_formulas": [{"formula": "RbCeTe2", "space_group": "R-3m", "share_of_atoms": 0.667, "formation_energy_eV_per_atom": -1.664, "structure_is_from": "the Materials Project"}, {"formula": "Rb2ThTe3", "space_group": "C2/m", "share_of_atoms": 0.25, "formation_energy_eV_per_atom": -1.46, "structure_is_by_analogy": true}, {"formula": "ThTe", "space_group": "Pm-3m", "share_of_atoms": 0.083, "formation_energy_eV_per_atom": -1.277, "structure_is_from": "the Materials Project"}], "energy_above_that_mixture_meV_per_atom": 12}, "structure": {"cell": {"a": 8.026, "b": 13.887, "c": 8.872, "beta": 107.54}, "sites": [["Rb", "2a", 0, 0, 0], ["Rb", "4g", 0, 0.3307, 0], ["Ce", "4h", 0, 0.1663, 0.5], ["Th", "2d", 0, 0.5, 0.5], ["Te", "4i", 0.2448, 0, 0.7112], ["Te", "8j", 0.2329, 0.3368, 0.7101]], "relaxed_in": "r²SCAN+rVV10", "before_relaxation": {"source": "a calculated one from the Alexandria database", "space_group": "C2/m", "cell": {"a": 8.046, "b": 13.936, "c": 9.013, "beta": 107.3}, "sites": [["Rb", "2a", 0, 0, 0], ["Rb", "4g", 0, 0.3319, 0], ["Ce", "4h", 0, 0.1665, 0.5], ["Th", "2d", 0, 0.5, 0.5], ["Te", "4i", 0.2418, 0, 0.7067], ["Te", "8j", 0.2324, 0.3363, 0.7064]]}}, "notes_on_the_results": {"notes": ["Through its 6 Te, Ce shares edges with 3 Ce and 3 Th. Through its 6 Te, Th shares edges with 6 Ce. That count leaves out Rb.", "The magnetic order is undecided, since the lowest states are too close to rank with confidence.", "Its Fermi level lies about 0.2 eV above a gap of about 0.5 eV, with 2 electrons between them for every 24 atoms."]}, "run_times": {"relaxation_and_ground_state": ["The learned potential PET-MAD, first guess at the structure, which DFT may not use (12 atoms): 16 s on 4 vCPUs (AMD EPYC).", "Our DFT code, r²SCAN+rVV10 single point (12 atoms, 3×3×3 k-mesh, spin-polarised): 3.8 min on 4 vCPUs (Intel Xeon).", "Our DFT code, r²SCAN+rVV10 single point, 12 runs (spin-polarised, light settings): from 56 s (12 atoms, 100 k-points) to 4.8 min (24 atoms, 50 k-points) on 16 vCPUs (Intel Xeon), summing to 22 min.", "Our DFT code, r²SCAN+rVV10 relaxation, 4 runs (spin-polarised): from 5.3 min (12 atoms, 192 k-points, 2 steps) to 16 min (24 atoms, 96 k-points, 2 steps) on 16 vCPUs (Intel Xeon), summing to 43 min.", "Our DFT code, r²SCAN+rVV10 single point, 5 runs (light settings): from 15 s (12 atoms, 100 k-points) to 5.7 min (24 atoms, 48 k-points, spin-polarised) on 16 vCPUs (Intel Xeon), summing to 13 min.", "Our DFT code, r²SCAN+rVV10 single point with band energies (24 atoms, 96 k-points, bands at 78 k-points, spin-polarised): 12 min on 16 vCPUs (Intel Xeon).", "Our DFT code, r²SCAN+rVV10 single point with density of states (24 atoms, 30 k-points, 240-point k-mesh for the density of states, spin-polarised): 4.3 min on 16 vCPUs (Intel Xeon).", "Our DFT code, r²SCAN+rVV10+SOC single point with density of states (24 atoms, 30 k-points, 240-point k-mesh for the density of states): 74 min on 16 vCPUs (Intel Xeon).", "Together these used 45 vCPU-hours."]}}